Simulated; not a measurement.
{"formula": "SrMgPd", "space_group": "Pnma", "property": "optical response and colour of a metal", "method": {"name": "r²SCAN", "program": "dft", "known_error": "In our tests on 21 metals, its reflectance near 633 nm missed the measured one by 4 percentage points in the median, but by 19 to 28 in copper, TiN and AuAl₂, and in an earlier test by 38 in VN."}, "notes": ["The spectrum is that of independent particles, without local fields or spin–orbit coupling. The free electrons' damping isn't calculated, but taken as 0.1 eV. The transitions between bands are smeared by 0.1 eV, and their lifetimes, which would smooth peaks and dips, are left out.", "A reflectance is a flat surface's at normal incidence, and the colour is that of its mirror reflection in daylight. They and ε are means over polarisations. The film is free-standing and has that mean ε, and the sunlight is AM1.5G. The sphere is far smaller than the wavelength, and a value for a range is a mean over photon energy.", "The lowest plasmon is taken as the first energy at which ε₁ rises through zero with an ε₂ under 2, or under 5 if that zero is sharp. The strongest peak of energy loss can lie far higher."], "structure": {"cell": {"a": 7.646, "b": 4.453, "c": 8.794}, "sites": [["Sr", "4c", 0.0292, 0.25, 0.1782], ["Mg", "4c", 0.135, 0.25, 0.5593], ["Pd", "4c", 0.2797, 0.25, 0.8814]], "relaxed_in": "r²SCAN", "starting_structure": "a calculated one from the Materials Cloud three-dimensional crystals database, as copied in the data set Massive Atomic Diversity"}, "values": {"unscreened_plasma_energy_of_free_electrons_eV": 3.98, "least_unscreened_plasma_energy_over_polarisations_eV": 3.53, "polarisation_of_plasmon_and_onset": "along b", "lowest_plasmon_eV": 6.98, "interband_onset_eV": null, "reflectance_percent": {"450 nm": 53, "550 nm": 62, "633 nm": 65, "650 nm": 65}, "permittivity_at_633_nm": {"ε1": -9.3, "ε2": 13}, "interband_ε2": {"0.5 eV": 54, "0.75 eV": 48, "1 eV": 36, "1.25 eV": 24, "1.5 eV": 19, "2 eV": 12, "3 eV": 6.9, "5 eV": 2.5}, "plasmonic_quality_−ε1/ε2_at_633_nm": 0.73, "colour_CIELAB": {"L*": 83, "a*": 0, "b*": 8, "C*": 8}, "sunlight_absorbed_by_an_opaque_piece_percent": 35, "daylight_through_a_10_nm_film_percent": 38, "width_of_hyperbolic_range_eV": 0.0, "absorption_of_a_small_sphere_in_water_um2_per_um3": {"400 to 700 nm": 30, "700 to 1350 nm": 5.7}, "mean_interband_ε2_from_800_to_2500_nm": 36}, "ground_state": {"method": "r²SCAN", "program": "dft", "energy_above_hull_meV_per_atom": 0, "magnetic_order": "none"}, "notes_on_the_results": {"notes": ["The free electrons' plasma energy is 3.98 eV (4.0 along a, 4.4 along b and 3.5 along c). The plasmon is given for light polarised along b, where the crystal conducts best. With the transitions between bands, the lowest plasmon lies at 6.98 eV, where that polarisation's ε₁ rises through zero and ε₂, with the free electrons' part, is 1.4. By axis, the lowest plasmons are: 7.47 eV along a, 6.98 eV along b and 7.57 eV (a zero at 0.43 eV is too damped) along c.", "For light polarised along b, the ε₂ of the transitions between bands is already over 1 at 0.3 eV, the lowest energy that is looked at, so no onset is given. A clear window, in which it stays under 1 just above the plasmon, is looked for only where the plasmon lies under 5 eV.", "At 633 nm, depending on the polarisation, it reflects 61% along a, 66% along b and 67% along c, a contrast of 7 points by the unrounded values.", "Between 0.5 and 5 eV, a small sphere of it in water absorbs with its most prominent peak at 4.72 eV, where its cross-section for each volume is 154 μm² per μm³ and ε is −2.3 + 2.7i for the polarisation that absorbs most. The sphere's plasmon needs ε₁ near −3.5 and a small ε₂.", "From 6.98 eV to 7.56 eV, ε₁ is negative for one polarisation and positive for another, and that is the widest of several such stretches. But to count as hyperbolic it has to be larger in size than ε₂ in both, and no such range is 0.05 eV wide. Within that stretch it comes nearest at 7.32 eV, where ε is −0.13 + 1.4i along a, 0.26 + 1.5i along b and −0.04 + 1.6i along c."]}, "run_times": {"this_property": ["r²SCAN single point with independent-particle optics (12 atoms, 224 k-points, 123 empty bands): 56 min on 4 vCPUs (AMD EPYC)."]}}